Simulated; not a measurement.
{"formula": "KCuF3", "space_group": "I4/mcm", "property": "magnetic ordering temperature, exchange couplings and magnons", "method": {"name": "r²SCAN+U (U = 3 eV on Cu) fit to collinear orders' energies, with a classical Monte Carlo", "program": "The DFT code and UppASD 6.0.2", "known_error": "Our tests had too few crystals with such spins to give its error."}, "notes": ["The couplings are from the energies of collinear orders, with the relaxed crystal held. 14 runs were made, in cells of up to 20 atoms. The k-meshes have 32 to 75 points.", "The Curie–Weiss temperature is much rougher than an ordering temperature, and can have the wrong sign where couplings compete.", "With the same couplings, quantum spins S would have mean-field and Curie–Weiss temperatures (S + 1)/S times as large as these classical ones.", "With a U the couplings and magnons may still be too strong. Classical spins order too low, which can hide that in the temperature.", "The remaining notes are on the crystal's structure and ground state.", "In our tests on five chlorides and bromides, the gap in r²SCAN with a U was up to 1.5 eV too narrow. We have tested no fluoride, whose gap may be several eV too narrow.", "r²SCAN+U can choose the wrong magnetic order, or give one to a crystal that really has none."], "structure": {"cell": {"a": 5.825, "c": 7.854}, "sites": [["K", "4a", 0, 0, 0.25], ["Cu", "4d", 0, 0.5, 0], ["F", "4b", 0, 0.5, 0.25], ["F", "8h", 0.2287, 0.7287, 0]], "relaxed_in": "r²SCAN+U (U = 3 eV on Cu)", "starting_structure": "a measured one from the Crystallography Open Database"}, "values": {"neel_temperature_K": null}, "measured": ["The measured magnetic order is antiferromagnetic, in an A-type pattern, at low temperature (quoted by Deisenhofer et al., arXiv:0809.0666, 2008).", "The measured Néel temperature is 39 K (quoted by Deisenhofer et al., arXiv:0809.0666, 2008).", "The measured speed of spin waves is 30.39 km/s, along c (quoted by Lake et al., arXiv:cond-mat/0503128, 2005).", "A real order can be non-collinear, or repeat over a longer distance than any of the few arrangements that are calculated."], "ground_state": {"method": "r²SCAN+U", "program": "dft", "energy_above_hull_meV_per_atom": 0, "magnetic_order": "antiferromagnetic"}, "notes_on_the_results": {"notes": ["Without a U, this fit gave KCuF₃ five times its measured temperature, so with spins on Cu none of the figures below is given as a value.", "They are fitted to E = −Σ J e·e over pairs of unit vectors, so a positive J favours parallel spins. There are 7 couplings, out to 7.9 Å, which take in those of longer bonds. Of the couplings, 4 are too small to tell from none, and taken as none. The fit misses the energies by 0.08 meV per spin, where those energies span 32 meV per spin. The spins are Cu 1.0 μB, by the orders' net moments.", "The chief couplings in meV, each with the first atom's number of such neighbours and how their spins lie: Cu–Cu −13.3 (2 at 3.93 Å, opposed), +0.8 (4 at 4.12 Å, parallel), −1.3 (4 at 5.69 Å, opposed).", "All of one atom's couplings add up to: Cu +34.9 meV. In such a sum each counts as positive where it favours this order. In the model, parallel spins lie 32 meV per spin above this order, with the structure held.", "In the model this order is stable against every small turn, so no spiral, canting or other order lies lower.", "In a classical Monte Carlo (UppASD) it orders at 76 K, against 135 K in mean field. The Curie–Weiss temperature is −110 K.", "Magnons, by UppASD's linear spin-wave theory without anisotropy: their band is 76 meV wide, and long waves travel at 38 km/s in the fastest direction and 14 in the slowest."]}, "run_times": {"this_property": ["r²SCAN+U single point, 13 runs (spin-polarised): from 12 s (10 atoms, 75 k-points) to 22 s (20 atoms, 32 k-points) on 4 vCPUs (AMD EPYC), summing to 3.8 min.", "r²SCAN+U single point (20 atoms, 32 k-points, spin-polarised): 14 s on 16 vCPUs (AMD EPYC).", "UppASD, classical Heisenberg Monte Carlo temperature scan with the model's ground state and spin waves (4 spins and 20 couplings per cell, supercells of some thousands of spins): 20 s on 16 vCPUs (AMD EPYC).", "Together these used 24 vCPU-minutes."]}}